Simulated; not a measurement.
{"material": "amorphous Si oxynitride with 14% N", "nominal_atomic_percent": {"N": 9.12, "O": 56.03, "Si": 34.85}, "how_its_cells_were_made": "The learned potential PET-MAD-S 1.6 cooled 6 melts of about 100 atoms (starting temperature 4000 to 4500 K) at 88 to 99 K/ps, with its pressure corrected to DFT's, to 45% of their starting temperature, and then to 300 K in a few ps. VASP, in r²SCAN+rVV10 without spin, then relaxed each glass's atoms and volume at 0 K. Springs kept the hot anions from pairing. So fast a quench leaves more disorder than a real glass has, and the composition may really crystallise or unmix.", "cells": 6, "density": {"method": "The volume that VASP's r²SCAN+rVV10 gave after the learned potential's quench.", "known_error": "It was 4% from the measured density (root mean square) in 45 oxide glasses and dense films.", "caution": "Some of these results are doubtful; see the notes after them.", "g_per_cm3": 2.37, "notes_on_the_results": {"caution": ["In cell 6, 11% of the volume lies over 2.2 Å from any atom, where another cell of this glass has 2%. Such holes can put the density, the conductivity and the dielectric constants far under a dense film's."]}}, "thermal_conductivity": {"method": "Calculated by the harmonic theory of Allen and Feldman, in r²SCAN+rVV10 without spin, by our plane-wave PAW DFT code. That relaxed each cell's atoms again at its volume, to 0.003 eV/Å, and found its force constants by perturbation theory, at 500 eV and Γ. They were interpolated to 4×4×4 wavevectors, with the long-ranged forces of the Born charges. A mode's diffusivity sums its couplings to the others by the heat flux, and we gave that sum's delta function a Gaussian's standard deviation of 1.5 to 1.6 meV, which is four spacings of the lower half of the modes. The modes have Bose–Einstein statistics, and the structure is frozen at every temperature. Anharmonicity, the long free paths of sound waves, any electrons' heat and a film's interfaces are left out.", "known_error": "It usually reads low, and it failed its check on films. For about 55 bulk oxide glasses at room temperature, it gave a median 0.8 of the measured value, and 0.65 to 1.1 for eight in ten. About a quarter of those were measured as diffusivities, which we multiplied by our own heat capacities. For 19 oxide and nitride films the median was 0.8 too, but that range was 0.5 to 1.6, and it predicted the changes between one laboratory's films no better than assuming none. In–Zn and In–Ga–Zn oxides read 0.45 to 0.75, and no oxide of Hf or Zr could be checked. Other temperatures are nearly unchecked, and the cold values can be much lower still, as Si₃N₄'s was at 100 K.", "numerical_tests": "In tests on three to fourteen oxide cells each, other k-points, a higher cutoff or HSE06 moved the value at 300 K by under 2%. Twice the atoms moved Al₂O₃'s by 2%, and SiO₂'s by −1 ± 8%. VASP's force constants, with our own sum, agreed within 3% in two cells.", "cautions": ["Some of these results are doubtful; see the notes after them."], "at_300_k_w_per_m_k": 0.982, "its_standard_error_over_the_cells": 0.03, "by_cell_at_300_k_w_per_m_k": {"1": 0.989, "2": 0.987, "3": 1.11, "4": 0.919, "5": 0.99, "6": 0.893}, "thermal_diffusivity_at_300_k_mm2_per_s": 0.573, "by_temperature_w_per_m_k": {"100 K": 0.449, "150 K": 0.651, "200 K": 0.796, "250 K": 0.902, "300 K": 0.982, "400 K": 1.09, "500 K": 1.16, "600 K": 1.21}, "notes_on_the_results": {"cautions": ["In cell 6, some interpolated modes away from Γ are imaginary, and are left out."]}}, "minimum_thermal_conductivity": {"method": "Cahill and Pohl's formula, for comparison, with the speeds of sound from Voigt's averages of VASP's r²SCAN+rVV10 elastic constants. For those a learned potential proposed how the ions follow a strain.", "known_error": "For about 75 oxides and nitrides, the value at 300 K was a median 1.0 times the measured one, and 0.7 to 1.6 for eight in ten. Such cells' Young's moduli average about a fifth under the measured ones, so the speeds are probably a tenth low.", "longitudinal_and_transverse_speeds_km_per_s": [6.86, 3.98], "at_300_k_w_per_m_k": 1.2, "at_high_temperature_w_per_m_k": 1.4}, "thermodynamics": {"method": "Our harmonic sums over the same r²SCAN+rVV10 modes of our DFT code, at constant volume.", "known_error": "They weren't checked against measurements. They leave out anharmonicity, expansion, the glass transition and the configurational entropy.", "heat_capacity_j_per_g_k": {"100 K": 0.238, "150 K": 0.389, "200 K": 0.519, "250 K": 0.629, "300 K": 0.724, "400 K": 0.868, "500 K": 0.967, "600 K": 1.03}, "vibrational_entropy_at_300_k_j_per_k_and_mole_of_atoms": 13.0, "zero_point_energy_mev_per_atom": 106.0}, "vibrations": {"method": "Our sums over the same harmonic r²SCAN+rVV10 modes and Allen–Feldman diffusivities of our DFT code, with the cells pooled. A participation ratio is 1 where all atoms share a mode's energy equally.", "known_error": "They weren't checked against measurements. In four cells of various glasses, VASP's wavenumbers agreed within about 5 cm⁻¹ (root mean square). So small a cell describes the lowest band poorly, and overstates a localised mode's participation ratio.", "columns": ["per cent of the modes", "their mean diffusivity in mm²/s", "per cent of the conductivity at 300 K", "their mean participation ratio at Γ", "per cent of the infrared intensity at Γ, by the Born charges of every cell"], "by_wavenumber_per_cm": {"0 to 100": [4.3, 1.084, 13.7, 0.47, 0.0], "100 to 200": [10.9, 0.838, 26.1, 0.5, 0.2], "200 to 300": [11.7, 0.698, 21.7, 0.48, 0.7], "300 to 400": [13.7, 0.525, 17.2, 0.5, 4.5], "400 to 500": [11.8, 0.376, 9.3, 0.47, 8.7], "500 to 600": [5.5, 0.326, 3.1, 0.42, 3.0], "600 to 700": [5.2, 0.409, 3.0, 0.37, 2.8], "700 to 800": [7.7, 0.313, 2.7, 0.31, 4.9], "800 to 900": [7.3, 0.185, 1.2, 0.24, 11.9], "900 to 1000": [4.8, 0.107, 0.3, 0.11, 16.6], "1000 to 1100": [7.8, 0.193, 0.7, 0.2, 30.0], "1100 to 1200": [6.8, 0.279, 0.7, 0.21, 12.8], "1200 to 1300": [2.3, 0.21, 0.1, 0.1, 2.9], "1300 to 1400": [0.2, 0.057, 0.0, 0.02, 0.7], "1400 to 1500": [0.1, 0.033, 0.0, 0.02, 0.2]}}, "dielectric_response": {"method": "Perturbation theory in r²SCAN+rVV10 by our DFT code, on a shifted 2×2×2 mesh, with the ions' part from the harmonic modes at Γ. One soft mode can dominate that part in a cell, so these are medians over every cell.", "known_error": "These weren't themselves checked against measurements. In 356 oxide cells both constants were a median 2% above those of a method in VASP, whose static constant erred by about 25% against measured oxides. That one was 1.6 to 1.8 times too high for five of nine films with much La or Zr, and only 0.4 to 0.6 of the four highest measured constants, those of Nb₂O₅, SrTa₂O₆, LaLuO₃ and a bismuth borate.", "electronic_dielectric_constant": 2.36, "static_dielectric_constant": 4.3, "mean_born_charges_e": {"N": -1.93, "O": -1.66, "Si": 3.18}}, "run_times": ["r²SCAN+rVV10 relaxation, perturbation theory with a field and Allen–Feldman sums in our DFT code, 6 runs (95 to 103 atoms): 329 to 573 s each on 16 vCPUs (AMD EPYC)."]}